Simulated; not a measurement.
{"fragment": "SiFI", "formula": "SiFI", "face": "NiSi₂(111)", "about": "Part of a network of reactions for the thermal atomic layer deposition of NiSi2 on itself. The slab was cut from the crystal at rev-vdW-DF2's lattice (a = 5.437 Å), and is 10.9 Å thick, with its lowest 50% of atoms held and Si outermost. In rev-vdW-DF2 it had the lowest surface energy of 18 endings of 9 low-index faces that aren't polar, each in its smallest cell, at chemical potentials midway between those of the film's equilibria with its two neighbouring solids. In rev-vdW-DF2's tests of this slab with Cl, CO and an adatom, a finer k-mesh than the energies' moved an energy of adsorption by up to 0.02 eV (2.5%), a wider cell (where the site was the same) by 0.009 eV (1.1%), and more held layers by 0.01 eV (1.2%), where the percentages are of those energies' mean size.", "method": "Plane-wave PAW DFT. rev-vdW-DF2 made the structures and vibrations, from starts that learned potentials proposed, and r²SCAN+rVV10, optB88-vdW and RPBE are single points on those structures. optB88-vdW is close kin to rev-vdW-DF2, so their agreement shows little, and RPBE has no dispersion, so it binds large fragments too weakly. A star marks what is adsorbed. Each fragment is alone in its cell on a clean face, where a film that grows is crowded and rough. Energies are electronic, with no zero-point energy unless they say so. The slab is Ni36Si72, with its lowest 54 atoms held, in a cell of 1.15 nm² by 27.5 Å, with a dipole correction. Its k-mesh is 2×2 shifted for structures and 3×3 shifted for energies, which are extrapolated from a Gaussian smearing of 0.2 eV. Each energy had a search for lower electronic states. rev-vdW-DF2's also tested for a magnet, and the other methods have spin only where it found one. Free molecules and solids were relaxed in rev-vdW-DF2 too, in cells and meshes of their own, and each method has one cutoff for them and the slab. Atoms count as bonded within 1.22 times the sum of their covalent radii plus 0.1 Å, and hollows of different stacking aren't told apart. Wavenumbers are with the slab held still, so by the reduced mass the stretch of a bond to one of its atoms is too low, by up to about half where that atom is much the lighter.", "search": "The learned potential PET-MAD relaxed 48 starts, which were made by docking it at random sites. It then tried 32 changes to the lowest. Another learned potential relaxed 48 more starts. DFT relaxed 3 of the proposed structures.", "known_errors": ["Against 9 binding energies of H, O and small molecules on Ru, Rh and Ir, derived from measurements, the mean absolute error was 0.33 eV (29% of the mean size) in rev-vdW-DF2, 0.49 (43%) in r²SCAN+rVV10, 0.33 (29%) in optB88-vdW and 0.29 (25%) in RPBE. In rev-vdW-DF2, all of them were too strong. RPBE's error is mostly that of NH₃ and two alkanes, which it binds too weakly or not at all. In rev-vdW-DF2, 7 differences between them of over 0.2 eV (0.61 on average) were 25% off, and 100% had the right sign. So rev-vdW-DF2 missed our pass mark (0.2 eV and 25%, with differences under 50% off and 85% right in sign). Trends between faces are barely tested. No measured case had a halogen, a precursor or a large ligand, or was on Mo or a compound.", "A random 75 early fragments were searched again, about three times as hard and from another seed. In rev-vdW-DF2 that found a state over 0.1 eV lower (3% of a mean formation energy) in 6 of them, by at most 0.8 eV. The larger ones among them had had about 50 to 65 starts on PET-MAD, where later ones have 112."], "first_starts_that_became_something_else_on_PET-MAD": {"SiI* + F*": 3, "SiF* + I*": 2, "F* + I* + Si*": 1}, "formation_energy_eV": {"reaction": "HF(g) + SiH4(g) + HI(g) → SiFI* + 3 H2(g)", "rev-vdW-DF2": -2.29, "r²SCAN+rVV10": -2.3, "optB88-vdW": -2.37, "RPBE": -1.59, "range": "0.78 eV, 36% of their mean size (0.08 eV without RPBE)", "signs": "agree"}, "in_rev-vdW-DF2": {"bonded": "Si to 2 Si", "bonds_to_the_slab_Å": {"Si2–Si(s)": [2.43, 2.43]}, "own_bonds_Å": {"F1–Si2": 1.62, "Si2–I3": 2.54}, "bader_charge_e": -0.11, "bader_charges_e": {"F1": -0.86, "Si2": 1.15, "I3": -0.4}, "work_function_eV": {"clean": 4.74, "with_it": 5.01}, "largest_move_of_a_slab_atom_Å": 0.24, "wavenumbers_cm-1": "19 27 70 103 127 171 292 338 790", "poses_and_their_eV_above_it_on_the_structures_mesh": [["Si to 2 Si", 0.0], ["Si to 2 Si", 0.02]], "structure_Å": "F1 0.00 0.00 2.93; Si2 0.96 -0.55 1.74; I3 2.86 -1.64 3.02; Si(s) 1.79 1.04 0.10; Si(s) 0.00 -2.07 0.11"}, "doubts": ["Some of these results are doubtful; see the notes after them."], "notes_on_the_results": {"doubts": ["In DFT 1 of its 3 starts didn't stay whole, and the lowest of those became SiF* + I*, so this minimum may be a high and short-lived one, whose energy is no guide to how strongly the face binds it."]}, "run_times": ["a search for a fragment's poses with the learned potential PET-MAD (111 atoms): 296 s on 16 vCPUs (AMD EPYC).", "relaxations with a learned potential, and not DFT (111 atoms): 8 s on one shared H100.", "rev-vdW-DF2 relaxation of a slab, 4 runs (108 to 111 atoms): 33 to 244 s each on 16 vCPUs (AMD EPYC, Intel Xeon).", "rev-vdW-DF2 single point on a slab, with a search for lower electronic states, 3 runs (108 to 111 atoms): 26 to 732 s each on 16 vCPUs (AMD EPYC, Intel Xeon).", "r²SCAN+rVV10 single point on a slab, with a search for lower electronic states, 2 runs (108 to 111 atoms): 128 to 353 s each on 16 vCPUs (AMD EPYC, Intel Xeon).", "optB88-vdW single point on a slab, with a search for lower electronic states, 2 runs (108 to 111 atoms): 47 to 115 s each on 16 vCPUs (AMD EPYC, Intel Xeon).", "RPBE single point on a slab, with a search for lower electronic states, 2 runs (108 to 111 atoms): 45 to 121 s each on 16 vCPUs (AMD EPYC, Intel Xeon).", "rev-vdW-DF2 force constants of an adsorbate by finite differences in the DFT code (111 atoms): 405 s on 16 vCPUs (Intel Xeon)."]}